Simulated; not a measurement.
{"formula": "CaSe2O5", "space_group": "Pbcn", "property": "phonon spectrum", "method": {"name": "harmonic phonons by finite displacements in r²SCAN", "program": "The DFT code for the forces and phonopy 4.13 for the interpolation, with our own scripts for the force constants and sums", "known_error": "In our tests of r²SCAN on insulators without moments, the highest optical frequency at Γ, without any longitudinal shift, was typically 1.3% from the measured one (91 crystals) and the entropy at 298 K 1.2% (62), with nine in ten within about 6 and 4%, but one soft polar mode was 30% too low."}, "notes": ["The force constants are from frozen waves at 8 distinct wavevectors, on a superlattice that is at least 13 Å across.", "The LO–TO splitting is from Born charges and ε∞ found by perturbation theory with r²SCAN.", "The optical frequencies at Γ are without the shift of the longitudinal modes.", "The sums over the modes are given whether or not the crystal survives to each temperature, and leave out anharmonicity and thermal expansion.", "An instability between the calculated wavevectors could be missed, as could a weak one to a uniform strain.", "The Debye temperature is that of a Debye spectrum with the same mean frequency, and can lie far from the usual one, which rests on the sound waves.", "The dispersion's lines are in the reciprocal axes of the conventional cell, and run from Γ up to the wave that doubles the primitive cell. A point with * is interpolated, which is least sure for the lowest branches, and can make a real mode imaginary. At ζ = 0 the longitudinal modes have their shift for that direction. Only the lowest and the highest modes are listed, and … stands for the rest.", "Wavevectors q are in the reciprocal axes of the conventional cell.", "The remaining notes are on the crystal's structure and ground state.", "The gap in r²SCAN is typically 20 to 30% too narrow, by our tests."], "caution": "The crystal's structure or ground state is in some doubt; see the notes after the results.", "structure": {"cell": {"a": 6.875, "b": 11.176, "c": 6.808}, "sites": [["Ca", "4c", 0, 0.0576, 0.25], ["Se", "8d", 0.1239, 0.3429, 0.0502], ["O", "4c", 0, 0.4242, 0.25], ["O", "8d", 0.1754, 0.0708, 0.5452], ["O", "8d", 0.1968, 0.2197, 0.1639]], "relaxed_in": "r²SCAN", "starting_structure": "a calculated one from the Alexandria database"}, "values": {"has_imaginary_modes": false, "highest_frequency_cm-1": 914, "optical_frequencies_at_gamma_cm-1": [26, 39, 45, 51, 58, 59, 68, 71, 78, 81, 82, 83, 84, 98, 102, 108, 110, 115, 123, 123, 142, 142, 142, 147, 152, 152, 155, 158, 166, 174, 188, 192, 195, 198, 199, 204, 215, 235, 235, 237, 252, 252, 253, 270, 272, 280, 289, 290, 293, 298, 315, 316, 318, 357, 363, 368, 369, 374, 374, 375, 392, 421, 423, 424, 428, 430, 434, 437, 439, 503, 503, 505, 516, 519, 533, 544, 550, 773, 773, 776, 781, 796, 799, 815, 852, 852, 853, 854, 858, 860, 870, 879, 913], "highest_longitudinal_frequency_at_gamma_cm-1": 914, "frequencies_at_zone_boundary_cm-1": {"q = (0, 1/2, 0)": [26, 26, 33, 33, 42, 42, 54, 54, 62, 62, 72, 72, 73, 73, 94, 94, 103, 103, 106, 106, 108, 108, 134, 134, 146, 146, 147, 147, 157, 157, 168, 168, 182, 182, 183, 183, 202, 202, 202, 202, 242, 242, 243, 243, 266, 266, 277, 277, 282, 282, 293, 293, 313, 313, 317, 317, 362, 362, 369, 369, 372, 372, 387, 387, 422, 422, 430, 430, 431, 431, 437, 437, 503, 503, 519, 519, 523, 523, 548, 548, 772, 772, 790, 790, 809, 809, 836, 836, 852, 852, 860, 860, 866, 866, 913, 913], "q = (1/2, 1/2, 1/2)": [38, 38, 38, 38, 58, 58, 58, 58, 75, 75, 75, 75, 78, 78, 78, 78, 101, 101, 101, 101, 123, 123, 123, 123, 150, 150, 150, 150, 160, 160, 160, 160, 182, 182, 182, 182, 214, 214, 214, 214, 234, 234, 234, 234, 263, 263, 263, 263, 283, 283, 283, 283, 311, 311, 311, 311, 368, 368, 368, 368, 377, 377, 377, 377, 424, 424, 424, 424, 435, 435, 435, 435, 504, 504, 504, 504, 553, 553, 553, 553, 776, 776, 776, 776, 818, 818, 818, 818, 863, 863, 863, 863, 873, 873, 873, 873], "q = (1/2, 0, 1/2)": [41, 41, 41, 41, 58, 58, 58, 58, 71, 71, 71, 71, 85, 85, 85, 85, 99, 99, 99, 99, 117, 117, 117, 117, 150, 150, 150, 150, 162, 162, 162, 162, 186, 186, 186, 186, 205, 205, 205, 205, 242, 242, 242, 242, 261, 261, 261, 261, 283, 283, 283, 283, 312, 312, 312, 312, 368, 368, 368, 368, 377, 377, 377, 377, 425, 425, 425, 425, 434, 434, 434, 434, 504, 504, 504, 504, 554, 554, 554, 554, 775, 775, 775, 775, 818, 818, 818, 818, 863, 863, 863, 863, 873, 873, 873, 873], "q = (0, 0, 1/2)": [42, 42, 49, 49, 50, 50, 70, 70, 75, 75, 84, 84, 89, 89, 93, 93, 104, 104, 109, 109, 109, 109, 118, 118, 139, 139, 152, 152, 156, 156, 166, 166, 180, 180, 187, 187, 201, 201, 219, 219, 223, 223, 235, 235, 260, 260, 267, 267, 276, 276, 284, 284, 318, 318, 323, 323, 365, 365, 368, 368, 372, 372, 397, 397, 425, 425, 426, 426, 443, 443, 449, 449, 503, 503, 506, 506, 531, 531, 569, 569, 776, 776, 783, 783, 793, 793, 831, 831, 856, 856, 863, 863, 872, 872, 880, 880], "q = (1/2, 0, 0)": [43, 43, 54, 54, 58, 58, 69, 69, 73, 73, 78, 78, 88, 88, 99, 99, 100, 100, 104, 104, 106, 106, 120, 120, 140, 140, 152, 152, 160, 160, 165, 165, 172, 172, 188, 188, 198, 198, 200, 200, 236, 236, 246, 246, 257, 257, 270, 270, 275, 275, 290, 290, 319, 319, 323, 323, 365, 365, 365, 365, 384, 384, 389, 389, 425, 425, 427, 427, 430, 430, 438, 438, 504, 504, 507, 507, 540, 540, 573, 573, 772, 772, 783, 783, 807, 807, 826, 826, 852, 852, 870, 870, 872, 872, 891, 891], "q = (0, 1/2, 1/2)": [44, 44, 44, 44, 67, 67, 67, 67, 81, 81, 81, 81, 91, 91, 91, 91, 102, 102, 102, 102, 111, 111, 111, 111, 146, 146, 146, 146, 161, 161, 161, 161, 183, 183, 183, 183, 212, 212, 212, 212, 228, 228, 228, 228, 263, 263, 263, 263, 281, 281, 281, 281, 321, 321, 321, 321, 366, 366, 366, 366, 384, 384, 384, 384, 428, 428, 428, 428, 444, 444, 444, 444, 504, 504, 504, 504, 546, 546, 546, 546, 780, 780, 780, 780, 815, 815, 815, 815, 859, 859, 859, 859, 876, 876, 876, 876], "q = (1/2, 1/2, 0)": [45, 45, 45, 45, 57, 57, 67, 67, 71, 71, 85, 85, 85, 85, 88, 88, 104, 104, 107, 107, 114, 114, 127, 127, 136, 136, 157, 157, 158, 158, 158, 158, 174, 174, 183, 183, 201, 201, 201, 201, 236, 236, 242, 242, 260, 260, 270, 270, 277, 277, 285, 285, 318, 318, 324, 324, 361, 361, 369, 369, 378, 378, 398, 398, 424, 424, 427, 427, 430, 430, 439, 439, 504, 504, 505, 505, 544, 544, 563, 563, 772, 772, 792, 792, 798, 798, 826, 826, 853, 853, 865, 865, 881, 881, 888, 888]}, "dispersion_cm-1": {"(ζ, 0, 0)": {"ζ = 0": [0, 0, 0, 26, 39, 45, 55, 58, 67, 68, 71, 78, 81, 82, 83, 84, 98, "…", 860, 870, 876, 879, 913], "ζ = 1/4*": [29, 29, 42, 47, 55, 57, 61, 61, 63, 66, 74, 77, 81, 89, 90, 91, "…", 864, 872, 877, 879, 906], "ζ = 1/2": [43, 43, 54, 54, 58, 58, 69, 69, 73, 73, 78, 78, 88, 88, 99, 99, 100, 100, 104, 104, 106, 106, 120, 120, 140, 140, 152, 152, 160, 160, "…", 826, 826, 852, 852, 870, 870, 871, 871, 891, 891]}, "(0, ζ, 0)": {"ζ = 0": [0, 0, 0, 26, 39, 45, 51, 58, 59, 68, 71, 78, 81, 82, 83, 84, 98, "…", 858, 860, 870, 913, 914], "ζ = 1/4*": [15, 17, 29, 34, 37, 43, 48, 54, 62, 68, 70, 76, 78, 78, 79, "…", 860, 861, 870, 913, 914], "ζ = 1/2": [26, 26, 33, 33, 42, 42, 54, 54, 62, 62, 72, 72, 73, 73, 94, 94, 103, 103, 106, 106, 108, 108, 134, 134, 146, 146, 147, 147, 157, 157, "…", 836, 836, 853, 853, 860, 860, 866, 866, 913, 913]}, "(0, 0, ζ)": {"ζ = 0": [0, 0, 0, 26, 40, 45, 51, 58, 59, 68, 71, 78, 81, 83, 83, 84, 98, "…", 860, 862, 870, 879, 913], "ζ = 1/4*": [26, 33, 36, 41, 57, 57, 58, 60, 61, 66, 67, 82, 83, 91, 92, "…", 862, 863, 870, 877, 902], "ζ = 1/2": [42, 42, 49, 49, 50, 50, 70, 70, 75, 75, 85, 85, 89, 89, 93, 93, 104, 104, 109, 109, 109, 109, 118, 118, 139, 139, 152, 152, 156, 156, 166, 166, "…", 831, 831, 856, 856, 863, 863, 872, 872, 880, 880]}}, "density_of_states": {"bin_width_cm-1": 50, "percent_of_modes": [4, 14, 10, 11, 7, 9, 4, 8, 8, 0, 7, 2, 0, 0, 0, 5, 4, 8, 0]}, "mean_frequency_cm-1": 345, "mean_frequency_by_element_cm-1": {"Ca": 225, "Se": 241, "O": 411}, "debye_temperature_of_the_mean_frequency_K": 662, "widest_gap_cm-1": 169, "branch_groups": [{"branches": 56, "range_cm-1": [0, 326], "kinetic_energy_percent": {"O": 47, "Se": 33, "Ca": 20}}, {"branches": 8, "range_cm-1": [357, 398], "kinetic_energy_percent": {"O": 84, "Se": 11}}, {"branches": 8, "range_cm-1": [421, 468], "kinetic_energy_percent": {"O": 81, "Se": 15}}, {"branches": 8, "range_cm-1": [503, 602], "kinetic_energy_percent": {"O": 85, "Se": 14}}, {"branches": 16, "range_cm-1": [771, 914], "kinetic_energy_percent": {"O": 85, "Se": 15}}], "zero_point_energy_meV_per_atom": 64.2, "vibrational_free_energy_meV_per_atom": {"50 K": 64, "100 K": 61, "200 K": 48, "298 K": 27, "600 K": -74, "1000 K": -262}, "vibrational_entropy_J_per_K_mol_atoms": {"50 K": 2.9, "100 K": 8.0, "200 K": 16.9, "298 K": 24.0, "600 K": 38.9, "1000 K": 51.0}, "isochoric_heat_capacity_J_per_K_mol_atoms": {"50 K": 4.9, "100 K": 9.9, "200 K": 16.0, "298 K": 19.2, "600 K": 23.0, "1000 K": 24.2}, "isochoric_specific_heat_at_298_K_J_per_g_K": 0.553, "mean_on_site_force_constant_N_per_m": {"Ca": 139, "Se": 533, "O": 227}, "rms_displacement_along_one_axis_at_298_K_Å": {"Ca": 0.105, "Se": 0.116, "O": 0.147}, "rms_displacement_along_one_axis_at_0_K_Å": {"Ca": 0.05, "Se": 0.045, "O": 0.07}, "rms_displacement_by_axis_at_298_K_Å": {"Ca": {"a": 0.116, "b": 0.099, "c": 0.098}, "Se": {"a": 0.103, "b": 0.111, "c": 0.132}, "O": {"a": 0.148, "b": 0.124, "c": 0.165}}}, "ground_state": {"method": "r²SCAN", "program": "dft", "energy_above_hull_meV_per_atom": 13, "magnetic_order": "none"}, "notes_on_the_results": {"notes": ["The zone's boundary is listed only where a wave doubles the cell. The softest mode there has 60% of its kinetic energy on Se, 28% on O and 12% on Ca. O moves furthest.", "The remaining notes are on the crystal's structure and ground state.", "The crystal lies 13 meV per atom above another structure of this formula, a measured one (COD 2106897) in space group Pbca."]}, "run_times": {"this_property": ["r²SCAN single point (32 atoms, 32 k-points): 44 s on 4 vCPUs (AMD EPYC).", "r²SCAN single point, 111 runs: from 11 s (32 atoms, 32 k-points) to 42 s (64 atoms, 16 k-points) on 16 vCPUs, summing to 46 min.", "r²SCAN DFPT permittivity and Born charges with their ground state (32 atoms, 18 k-points, further k-points of its own for the field's response): 21 s on 16 vCPUs (AMD EPYC).", "phonopy, phonon spectrum and thermal properties from given force constants (32 atoms): 6 s on 4 vCPUs (AMD EPYC).", "phonopy, phonon density of states from given force constants (32 atoms): 2 s on 4 vCPUs (AMD EPYC).", "phonopy, phonon dispersion from given force constants (32 atoms): 1 s on 4 vCPUs (AMD EPYC).", "Together these used 13 vCPU-hours."]}}